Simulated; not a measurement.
{"formula": "RbFe(SeO4)2", "space_group": "P321", "property": "magnetocrystalline anisotropy and orbital moments", "method": {"name": "r²SCAN with spin–orbit coupling, in the projected form, by second variation", "program": "dft", "known_error": "On insulators with first-row d³ or high-spin d⁵ ions in our tests, it missed the measured anisotropy by up to 0.35 meV per magnetic atom. On eight of those in the DFT code, second variation missed by up to 0.13 meV, which was half of that crystal's measured value, and gave the wrong sign for one with a tiny anisotropy. r²SCAN has no unique form for spins that can tilt. On 60 random magnets with small cells, in the DFT code but with older PAW data and coarser k-meshes, the spin–orbit part in its multicollinear form, which we trust less, differed from the projected form's by a median of 21%, and had the other sign for 6. In the projected form, second variation came within 10% of self-consistent runs for 56 of the 58 of those that had both."}, "notes": ["These values belong to the calculated collinear order, which may well not be the real one, and another order would have others.", "The anisotropy is for 0 K, and includes the dipolar energy. We haven't tested the orbital moments against measurements.", "An element's sites are numbered as they come in the structure.", "The remaining notes are on the crystal's structure and ground state.", "A real form can lie above another if it is made at high pressure or temperature. DFT can also misrank two forms, as r²SCAN puts rutile above anatase, and hcp Co above bcc.", "In our tests on oxides, the gap in r²SCAN with a U missed measured ones by 0.5 eV on average, and was about as often too wide as too narrow.", "r²SCAN+U can choose the wrong magnetic order, or give one to a crystal that really has none."], "caution": "Some of these results are doubtful; see the notes after them.", "structure": {"cell": {"a": 5.11, "c": 8.518}, "sites": [["Rb", "1a", 0, 0, 0], ["Fe", "1b", 0, 0, 0.5], ["Se", "2d", "1/3", "2/3", 0.2847], ["O", "2d", "1/3", "2/3", 0.095], ["O", "6g", 0.0699, 0.7384, 0.3478]], "relaxed_in": "r²SCAN+U (U = 2.5 eV on Fe)", "starting_structure": "a calculated one from the Materials Project"}, "values": {"anisotropy_constant_MJ_per_m3": -0.061, "anisotropy_energy_meV_per_magnetic_atom": -0.074, "easy_plane_at_right_angles_to": "c", "direction_is_clear_of_the_known_error": false, "field_that_turns_it_out_of_the_plane_T": 0.51, "spin_magnetisation_T": 0.3, "orbital_moments_μB": {"spins along c": {"Fe": 0.014}, "spins along a": {"Fe": 0.015}}}, "ground_state": {"method": "r²SCAN+U", "program": "dft", "energy_above_hull_meV_per_atom": 48, "magnetic_order": "ferromagnetic", "kind_of_order_is_decided_in_this_method": false}, "notes_on_the_results": {"notes": ["Spin–orbit coupling is added to the collinear state by second variation. In r²SCAN the spin moments within atomic spheres are Fe 3.98, O1 0.04, O2 0.08 μB. This calculation leaves out the U, so its moments and gap differ from the ground state's. Without spin–orbit coupling, and on a rough k-mesh, the gap is about 1.9 eV.", "The spins come out lying in the plane at right angles to c. Along c they cost 0.074 meV per magnetic atom more, so K = −0.061 MJ/m³. In our tests on insulators semilocal functionals have missed by as much as this K, so which direction is easiest is in some doubt.", "In meV per magnetic atom, the energy along a less that along c is made of −0.047 from spin–orbit coupling in second variation and −0.027 from the dipolar fields between the atoms (without a sample's shape). Half the change in each element's spin–orbit energy is Rb −0.001, Fe +0.012, Se −0.029, O −0.028. That splits what two elements cause together equally between them, and would add up to the first part if second order were exact.", "Orbital moments are means over a site's atoms, projected on orthogonalised (Löwdin) atomic orbitals, in second variation, and positive where parallel to the atom's spin.", "As a magnet it has no easy axis, and so no magnetic hardness.", "The dipolar part is summed over the spin density of the run without spin–orbit coupling. It leaves out each atom's field on itself, taking an atom to be all the points that lie nearest to it. With touching spheres as the atoms, it would be −0.034 meV per magnetic atom, in place of −0.027.", "In its projected form, r²SCAN sees the spin density only along the direction that is being tested, so a tilt of the spins away from that direction has no exchange field.", "The finest k-mesh has 600 points, with a smearing of 0.05 eV. The directions are compared by their free energies at that smearing. The PAW data and the cutoff, of 594 eV, are the defaults of the DFT code.", "The remaining notes are on the crystal's structure and ground state.", "The crystal lies 48 meV per atom above another structure of this formula, one from Alexandria in space group R-3.", "The magnetic order is undecided, since the lowest states are too close to rank with confidence."]}, "run_times": {"this_property": ["r²SCAN single point (12 atoms, 75 k-points, spin-polarised): 43 s on 4 vCPUs (Intel Xeon).", "NumPy and SciPy, dipolar sum over the spin density: 19 s on 4 vCPUs (Intel Xeon).", "r²SCAN single point with force-theorem magnetic anisotropy, continued from the converged state (12 atoms, 75 k-points, 600-point k-mesh for the non-self-consistent bands, spin-polarised): 4.1 min on 4 vCPUs (Intel Xeon).", "Together these used 21 vCPU-minutes."]}}